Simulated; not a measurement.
{"series": "Sb on Ta's site in different crystals", "what_changes": "the host, in order of its band gap", "about": "These values are gathered from the members' own records, and the series may have further members that aren't given here. A pair of members is compared in the methods that have both. The methods disagree on it if two put it in opposite orders, each by more than any stated margin, and it's otherwise too close to tell if one is within that margin. Signs are counted likewise. A percentage is null where the mean size is within the margin. Agreement between methods doesn't show that they're right.", "quantities": [{"quantity": "the donor level, at which it stops being positive, in eV below the conduction-band bottom", "methods_and_checks": ["Each member is one guest atom in a supercell at one k-point, corrected for the cell's size, and usually by a larger cell in r²SCAN, which in narrow gaps has four. With VASP its structures were searched for in PBEsol and relaxed in r²SCAN, with rVV10 where that is named. The hybrids HSE06 and DD-RSH-CAM, in our DFT code, start mainly from those and from each other's, and r²SCAN's levels are set against HSE06's band edges, so the three aren't independent. Spin–orbit coupling is left out. Where an element has several sites, members may be on different ones. A value that isn't settled is left out, and the members' own records have further doubts. On 104 measured levels r²SCAN was 14% of the gap off on average, which passed our mark. It missed on 3d metals on a site and in Ge. On 105 measured levels HSE06 was 13% of the gap off on average, which passed our mark. It missed on 3d metals on a site, on interstitials and in Ge. On 98 measured levels DD-RSH-CAM was 16% of the gap off on average, which passed our mark. It missed on 3d metals on a site, on interstitials, in Ge, on single acceptors, on interstitial hydrogen and on 3d metals. The tests of the method as it's run here weren't blind: the calculation, and our rules for which values count, were refined after results on those cases had been seen, though nothing was fitted to them. In earlier blind tests against measurement, all three passed our mark on hydrogen and missed it on single donors, and r²SCAN passed it on 3d metals and missed it on single acceptors. A level in the gap is never negative, so the tally of signs says nothing here."], "members": [{"member": "Ta3N5 (Cmcm)", "note": "None was found in each method."}, {"member": "Ta2O5 (C2/c)", "note": "It rests on a trapped carrier's orbital in r²SCAN.", "r²SCAN": 3.92, "HSE06": 4.13, "DD-RSH-CAM": 4.14}, {"member": "LiTaO3 (R3c)", "note": "It rests on a trapped carrier's orbital in r²SCAN. It isn't settled in HSE06.", "r²SCAN": 4.49, "DD-RSH-CAM": 4.91}], "agreement": {"margin": 0.05, "all methods": {"on_each_member's_sign": {"agree": 2, "disagree": 0}, "on_each_pair's_order": {"agree": 1, "disagree": 0}}, "DD-RSH-CAM against r²SCAN": {"on_each_member's_sign": {"agree": 2, "disagree": 0}, "on_each_pair's_order": {"agree": 1, "disagree": 0}, "mean_difference": 0.32, "mean_absolute_difference_as_percent_of_the_mean_size": 7.6, "mean_absolute_difference_in_changes_between_members_as_percent_of_their_mean_size": 35.1}}}, {"quantity": "the acceptor level, at which it turns negative, in eV above the valence-band top", "methods_and_checks": ["Each member is one guest atom in a supercell at one k-point, corrected for the cell's size, and usually by a larger cell in r²SCAN, which in narrow gaps has four. With VASP its structures were searched for in PBEsol and relaxed in r²SCAN, with rVV10 where that is named. The hybrids HSE06 and DD-RSH-CAM, in our DFT code, start mainly from those and from each other's, and r²SCAN's levels are set against HSE06's band edges, so the three aren't independent. Spin–orbit coupling is left out. Where an element has several sites, members may be on different ones. A value that isn't settled is left out, and the members' own records have further doubts. On 104 measured levels r²SCAN was 14% of the gap off on average, which passed our mark. It missed on 3d metals on a site and in Ge. On 105 measured levels HSE06 was 13% of the gap off on average, which passed our mark. It missed on 3d metals on a site, on interstitials and in Ge. On 98 measured levels DD-RSH-CAM was 16% of the gap off on average, which passed our mark. It missed on 3d metals on a site, on interstitials, in Ge, on single acceptors, on interstitial hydrogen and on 3d metals. The tests of the method as it's run here weren't blind: the calculation, and our rules for which values count, were refined after results on those cases had been seen, though nothing was fitted to them. In earlier blind tests against measurement, all three passed our mark on hydrogen and missed it on single donors, and r²SCAN passed it on 3d metals and missed it on single acceptors. A level in the gap is never negative, so the tally of signs says nothing here."], "members": [{"member": "Ta3N5 (Cmcm)", "note": "None was found in each method."}, {"member": "Ta2O5 (C2/c)", "note": "It is (0/−2) in each method.", "r²SCAN": 3.81, "HSE06": 3.81, "DD-RSH-CAM": 4.49}, {"member": "LiTaO3 (R3c)", "note": "It is (0/−2) in each method.", "r²SCAN": 4.46, "HSE06": 4.52, "DD-RSH-CAM": 5.42}], "agreement": {"margin": 0.05, "all methods": {"on_each_member's_sign": {"agree": 2, "disagree": 0}, "on_each_pair's_order": {"agree": 1, "disagree": 0}}, "HSE06 against r²SCAN": {"on_each_member's_sign": {"agree": 2, "disagree": 0}, "on_each_pair's_order": {"agree": 1, "disagree": 0}, "mean_difference": 0.03, "mean_absolute_difference_as_percent_of_the_mean_size": 0.7, "mean_absolute_difference_in_changes_between_members_as_percent_of_their_mean_size": 9.2}, "DD-RSH-CAM against r²SCAN": {"on_each_member's_sign": {"agree": 2, "disagree": 0}, "on_each_pair's_order": {"agree": 1, "disagree": 0}, "mean_difference": 0.82, "mean_absolute_difference_as_percent_of_the_mean_size": 19.8, "mean_absolute_difference_in_changes_between_members_as_percent_of_their_mean_size": 43.1}}}, {"quantity": "formation energy from the elements at 0 K, with the Fermi level in mid-gap, in eV", "methods_and_checks": ["The guest comes from its element at 0 K, and any atom that it replaces returns to its own, so no compound limits their chemical potentials. The Fermi level is in the middle of HSE06's gap, and each method has its own lowest charge there. The elements have r²SCAN's structures and magnetic orders in each method, but for weak moments and moves worth under 0.05 eV, and any change that r²SCAN found in a larger supercell is added in each. Unless it's noted otherwise, the r²SCAN and rev-vdW-DF2 values are VASP's, shifted by our DFT code's difference from it on single points in r²SCAN. The HSE06 value comes from the same code and supercells as its levels, with no dispersion forces. The rev-vdW-DF2 value comes from single points in VASP on r²SCAN's structures and spins, at each charge within 0.5 eV of the lowest in r²SCAN. HSE06's and rev-vdW-DF2's formation energies haven't been checked against measurements."], "members": [{"member": "Ta3N5 (Cmcm)", "note": "HSE06's value rests on elemental Ta, and a hybrid is poorly suited to a metal with partly filled d bands.", "r²SCAN": 5.36, "HSE06": 5.39, "rev-vdW-DF2": 5.24}, {"member": "Ta2O5 (C2/c)", "note": "HSE06's value rests on elemental Ta, and a hybrid is poorly suited to a metal with partly filled d bands.", "r²SCAN": 5.72, "HSE06": 5.75, "rev-vdW-DF2": 5.67}, {"member": "LiTaO3 (R3c)", "note": "HSE06's value rests on elemental Ta, and a hybrid is poorly suited to a metal with partly filled d bands.", "r²SCAN": 5.56, "HSE06": 5.58, "rev-vdW-DF2": 5.54}], "agreement": {"margin": 0.1, "all methods": {"on_each_member's_sign": {"agree": 3, "disagree": 0}, "on_each_pair's_order": {"agree": 3, "disagree": 0}}, "HSE06 against r²SCAN": {"on_each_member's_sign": {"agree": 3, "disagree": 0}, "on_each_pair's_order": {"agree": 3, "disagree": 0}, "mean_difference": 0.0267, "mean_absolute_difference_as_percent_of_the_mean_size": 0.5, "mean_absolute_difference_in_changes_between_members_as_percent_of_their_mean_size": 2.8}, "rev-vdW-DF2 against r²SCAN": {"on_each_member's_sign": {"agree": 3, "disagree": 0}, "on_each_pair's_order": {"agree": 3, "disagree": 0}, "mean_difference": -0.0633, "mean_absolute_difference_as_percent_of_the_mean_size": 1.1, "mean_absolute_difference_in_changes_between_members_as_percent_of_their_mean_size": 27.8}}}]}